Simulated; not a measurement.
{"formula": "NdSeF", "space_group": "P4/nmm", "property": "lattice thermal conductivity", "of": {"temperature_K": 600}, "method": {"name": "the phonons' Boltzmann equation with three-phonon, four-phonon and isotope scattering, and wave-like tunnelling between branches, on forces from r²SCAN", "program": "Our DFT code, phono3py 4.13 and FourPhonon 1.3, with our own scripts for the force constants", "known_error": "In our test of r²SCAN near 300 K on 7 crystals with such strongly damped phonons, it was typically a factor of 1.4 from the measured value, and mostly too low."}, "notes": ["The crystal is taken as perfectly ordered, and any mixing of its elements on one kind of site, as in a solid solution, would usually lower the conductivity, and greatly if their masses differ widely.", "The conductivity is a mean over directions, for the perfect lattice as it is at 0 K, whether or not that survives to this temperature.", "The force constants were fitted to the forces in 108 randomly displaced supercells, with Born charges found by perturbation theory in our DFT code with r²SCAN.", "The strongest bonds set the cubic forces' share, which says little of a loosely held atom.", "The carriers' medians are weighted by the heat that each mode carries, and that of the free path needn't be the product of the other two. These medians follow whichever modes still carry the heat, so more scattering can raise them.", "Branches are counted from the lowest at each wavevector.", "The phonons' mesh has 2,025 wavevectors, and a listed mode's share of the heat is that of all its equivalent wavevectors together. The modes nearest Γ also stand for the longer waves that the mesh misses, so their shares, and those of the lowest frequencies, depend on the mesh.", "Tunnelling between branches is in the conductivity, and is left out of the shares of the heat and of the medians.", "The grains' walls are taken to scatter every phonon. The values by axis within one grain have the bulk crystal's tunnelling.", "The 4f levels of Nd, which scatter phonons and hold heat in a real crystal, are left out.", "Wavevectors q are in the reciprocal axes of the conventional cell.", "Our tests of these vibrations against measurement had no crystal with a partly filled 4f shell in the core.", "The remaining notes are on the crystal's structure and ground state.", "Nd is calculated as trivalent, with its 4f electrons held in the core, so their moment and levels are left out. Its PAW file is pslibrary's, regenerated with an added f projector that was set by agreement with VASP.", "The gap in r²SCAN is typically 20 to 30% too narrow, by our tests."], "caution": "Some of these results are doubtful; see the notes after them.", "structure": {"origin_choice": 2, "cell": {"a": 4.042, "c": 7.156}, "sites": [["Nd", "2c", 0.25, 0.25, 0.2168], ["Se", "2c", 0.25, 0.25, 0.6474], ["F", "2a", 0.75, 0.25, 0]], "relaxed_in": "r²SCAN", "starting_structure": "a calculated one from the Materials Project"}, "values": {"conductivity_W_per_m_K": 2.2, "conductivity_by_axis_W_per_m_K": {"a": 2.3, "b": 2.3, "c": 1.9}, "isotopically_pure_conductivity_W_per_m_K": 2.2, "conductivity_in_100_nm_grains_W_per_m_K": 1.9, "conductivity_by_axis_within_one_100_nm_grain_W_per_m_K": {"a": 2.0, "b": 2.0, "c": 1.6}, "frequency_below_which_heat_is_carried_in_100_nm_grains_cm-1": {"50%": 76, "90%": 176}, "percent_of_heat_by_the_lowest_three_branches_in_100_nm_grains": 64, "lattice_thermal_diffusivity_mm2_per_s": 1.0, "isochoric_heat_capacity_MJ_per_m3_K": 2.09, "heat_carriers": {"median_free_path_nm": 7.6, "median_speed_km_per_s": 2.5, "median_lifetime_ps": 2.9, "percent_of_heat_capacity_that_carries_half_the_heat": 2.5}, "frequency_below_which_heat_is_carried_cm-1": {"50%": 68, "90%": 163}, "percent_of_heat_by_frequency_cm-1": {"0 to 25": 11, "25 to 50": 22, "50 to 75": 22, "75 to 100": 16, "100 to 125": 10, "125 to 150": 6, "150 to 175": 5, "175 to 200": 1, "200 to 225": 2, "225 to 250": 2, "over 250": 4}, "percent_of_heat_by_branch": {"1": 20, "2": 21, "3": 28, "4": 5, "5": 6, "6": 3, "7 to 18": 16}, "modes_that_carry_the_most_heat": [{"branch": 3, "at": "q = (1/15, 0, 0)", "equivalent_wavevectors": 4, "frequency_cm-1": 26, "speed_km_per_s": 4.7, "lifetime_ps": 30, "percent_of_heat": 4.5}, {"branch": 3, "at": "q = (1/15, 0, 1/9)", "equivalent_wavevectors": 8, "frequency_cm-1": 36, "speed_km_per_s": 4.7, "lifetime_ps": 10.0, "percent_of_heat": 2.4}, {"branch": 1, "at": "q = (1/15, 0, 1/9)", "equivalent_wavevectors": 8, "frequency_cm-1": 17, "speed_km_per_s": 2.3, "lifetime_ps": 31, "percent_of_heat": 1.8}, {"branch": 3, "at": "q = (0, 0, 1/9)", "equivalent_wavevectors": 2, "frequency_cm-1": 23, "speed_km_per_s": 4.4, "lifetime_ps": 31, "percent_of_heat": 1.8}, {"branch": 3, "at": "q = (1/15, 1/15, 1/9)", "equivalent_wavevectors": 8, "frequency_cm-1": 46, "speed_km_per_s": 4.8, "lifetime_ps": 6.8, "percent_of_heat": 1.5}, {"branch": 3, "at": "q = (1/15, 1/15, 0)", "equivalent_wavevectors": 4, "frequency_cm-1": 39, "speed_km_per_s": 4.9, "lifetime_ps": 10, "percent_of_heat": 1.4}, {"branch": 3, "at": "q = (2/15, 1/15, 1/9)", "equivalent_wavevectors": 16, "frequency_cm-1": 64, "speed_km_per_s": 4.5, "lifetime_ps": 4.0, "percent_of_heat": 1.4}, {"branch": 2, "at": "q = (1/15, 0, 0)", "equivalent_wavevectors": 4, "frequency_cm-1": 17, "speed_km_per_s": 3.0, "lifetime_ps": 21, "percent_of_heat": 1.3}], "heat_capacity_weighted_anharmonic_linewidth_percent_of_frequency": 5.3, "cubic_forces_at_classical_thermal_displacements_percent_of_harmonic": 22, "four_phonon_percent_of_heat_carrying_phonons_scattering": 12, "tunnelling_percent_of_conductivity": 8}, "ground_state": {"method": "r²SCAN", "program": "our DFT code", "energy_above_hull_meV_per_atom": 0, "magnetic_order_without_4f_moments": "none"}, "notes_on_the_results": {"notes": ["The conductivity would be 14% higher without four-phonon scattering, and 2% lower in the relaxation-time approximation.", "Our own correction for the longest sound waves, which phono3py's mesh samples poorly, gives 8% of the conductivity.", "Tunnelling isn't calculated again for the mean values without four-phonon scattering, with one isotope of each element and in grains, but is held at 0.18 W/(m K).", "By the fitted force constants, the lowest optical mode at Γ is 85 cm⁻¹, moving the atoms mostly perpendicular to c, with 79% of its kinetic energy on Nd and 21% on Se; and the lowest mode of the waves that double the cell, at Z, is 56 cm⁻¹, moving the atoms mostly perpendicular to c, with 75% of its kinetic energy on Nd and 16% on Se.", "At 600 K its phonons are strongly damped. Heat then also shifts their frequencies, which is left out, and can change the value by a third or more.", "A separate calculation of its harmonic spectrum, by frozen waves, found no imaginary mode at its own wavevectors.", "The remaining notes are on the crystal's structure and ground state.", "Only estimates put some other structures of this formula higher, so one may still be lower. They rest partly on a stored DFT result in VASP's r²SCAN+rVV10, shifted by a fit to the scale of our DFT code's r²SCAN, and partly on a structure that a learned potential relaxed, and DFT didn't."]}, "run_times": {"this_property": ["Drawing of randomly displaced supercells: 1 s on 4 vCPUs (AMD EPYC).", "Our DFT code, r²SCAN single point, 108 runs: from 9 s (18 atoms, 12 k-points) to 37 s (30 atoms, 16 k-points) on 4 vCPUs (AMD EPYC), summing to 36 min.", "Our DFT code, r²SCAN single point, 4 runs: from 11 s (18 atoms, 48 k-points) to 18 s (30 atoms, 3×3×3 k-mesh) on 16 vCPUs (AMD EPYC), summing to 56 s.", "Our DFT code, r²SCAN DFPT permittivity and Born charges with their ground state (6 atoms, 192 k-points, 384-point k-mesh for the field's response in a reduced basis, 864-point k-mesh for the sum of the electric susceptibility): 2.5 min on 4 vCPUs (AMD EPYC).", "phono3py and FourPhonon, phonon Boltzmann transport with three-phonon scattering and randomly sampled four-phonon processes, after a fit of force constants to given forces (6 atoms, 2,025 three-phonon q-points): 3.0 min on 16 vCPUs (AMD EPYC).", "Together these used 3.6 vCPU-hours."]}}